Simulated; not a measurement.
{"formula": "La4CoO8", "space_group": "C2/c", "property": "relaxed structure and formation energy", "method": {"name": "r²SCAN+U (U = 2.3 eV on Co)", "program": "dft", "known_error": "On oxides and halides with a U in our tests, it missed measured formation enthalpies by 0.03 eV per atom and volumes by 1% on average. Its competing phases and elements may have used any of our builds. Put on one zero, their energies agreed within 0.13 meV per atom in nine of ten, but about one magnetic run in fifty ended in another state."}, "notes": ["A learned potential took the relaxation's first steps, and DFT finished it. No distortion of lower symmetry was looked for, except any that an order of spins or orbitals brings, so the crystal may be unstable against one.", "The hull is built from a list of measured and predicted phases of these elements, in the same method. Most of those were relaxed by a learned potential and then loosely by DFT, which in a few left the potential's cell as it was.", "The energies of the metals with a U, and of O₂, F₂ and Cl₂, each have a shift that is fitted to measured formation enthalpies.", "A label such as La1 counts that element's sites, in the structure's order.", "The formation energy is relative to double hcp La, Co's fitted energy and O₂'s fitted energy.", "In our tests on oxides, the gap in r²SCAN with a U missed measured ones by 0.5 eV on average, and was about as often too wide as too narrow.", "r²SCAN+U can choose the wrong magnetic order, or give one to a crystal that really has none."], "caution": "Some of these results are doubtful; see the notes after them.", "structure": {"cell": {"a": 7.537, "b": 7.539, "c": 13.313, "beta": 106.32}, "sites": [["La", "8f", 0.1869, 0.1243, 0.1159], ["La", "8f", 0.1939, 0.3868, 0.617], ["Co", "4e", 0, 0.3729, 0.25], ["O", "4e", 0, 0.1311, 0.25], ["O", "4e", 0, 0.6143, 0.25], ["O", "8f", 0.0727, 0.3713, 0.4094], ["O", "8f", 0.1209, 0.102, 0.9386], ["O", "8f", 0.2437, 0.3719, 0.2541]], "relaxed_in": "r²SCAN+U (U = 2.3 eV on Co)", "before_relaxation": {"source": "a calculated one from the Alexandria database", "space_group": "I4_1/amd", "origin_choice": 2, "cell": {"a": 5.317, "c": 25.654}, "sites": [["La", "8e", 0, 0.25, 0.0596], ["La", "8e", 0, 0.25, 0.1933], ["Co", "4a", 0, 0.75, 0.125], ["O", "8e", 0, 0.25, 0.2816], ["O", "8e", 0, 0.25, 0.7943], ["O", "16g", 0.2435, 0.4935, 0.875]]}}, "values": {"formation_energy_eV_per_atom": -3.115, "energy_above_hull_meV_per_atom": 63, "band_gap_eV": 1.47, "gap_is_direct": false, "least_direct_gap_eV": 1.53, "density_g_per_cm3": 6.79, "volume_Å3_per_atom": 13.96, "magnetic_order": "ferromagnetic", "kind_of_order_is_decided_in_this_method": false, "net_moment_μB_per_formula_unit": 1.0, "dimensions_of_bonding": 3, "is_polar": false, "nearest_neighbours_Å": {"Co–O": 1.82, "La–O": 2.28}, "neighbours": {"La1": "9 O at 2.28 to 2.81 Å", "La2": "9 O (8 at 2.39 to 2.71 and 1 at 3.13 Å)", "Co": "6 O (4 at 1.82 and 2 at 2.04 Å) [CoO₆ octahedron, uneven bonds]", "O1, O2 and O5": "1 Co at 1.82 Å and 4 La at 2.49 to 2.59 Å", "O3": "1 Co at 2.04 Å and 5 La at 2.65 to 2.72 Å", "O4": "5 La (2 at 2.28 to 2.39 and 3 at 2.73 to 3.13 Å, the nearest two 113° apart)"}, "shortest_distances_of_other_pairs_Å": {"La–Co": 3.16, "La–La": 3.42}, "lowest_mixture_of_other_formulas": [{"formula": "La2O3", "space_group": "P-3m1", "share_of_atoms": 0.385, "formation_energy_eV_per_atom": -3.771, "structure_is_from": "the Materials Project"}, {"formula": "LaCoO3", "space_group": "R-3c", "share_of_atoms": 0.385, "formation_energy_eV_per_atom": -2.546, "structure_is_from": "the Materials Project"}, {"formula": "La2O2(O2)", "space_group": "C2/m", "share_of_atoms": 0.231, "formation_energy_eV_per_atom": -3.24, "structure_is_by_analogy": true}], "energy_above_that_mixture_meV_per_atom": 63}, "notes_on_the_results": {"notes": ["The crystal's relaxation began in space group I4_1/amd with 26 atoms in the primitive cell, and didn't keep that symmetry.", "Through its 9 O, La1 shares faces with 5 La and 2 Co, edges with 4 La, and corners with 8 La. Through its 9 O, La2 shares faces with 5 La and 2 Co, edges with 4 La, and corners with 8 La and 1 Co. Through its 6 O, Co shares faces with 8 La, and corners with 2 La.", "Another structure of this formula, one from the Materials Project in space group Cmmm, lies 3 meV per atom above the crystal, which counts as a tie, and has nearly the same volume.", "The magnetic order is undecided, since the lowest states are too close to rank with confidence.", "The gap depends on the order: in r²SCAN+U and on the same k-points, another state, with opposed spins and no net moment, has a gap that is 0.14 eV wider.", "Occupations of the d shells' natural orbitals, out of 1 for each spin, with U = 2.3 eV on Co: Co, majority 1.00, 0.99 × 2, 0.57, 0.53 and minority 0.99 × 2, 0.53, 0.33, 0.22.", "The electrons with a U may settle in several states, and this is the lowest that a search found in this cell.", "The band gap runs from the top of the valence bands at a point near k = (0.41, 0.4, −0.2) in the minority spin to the bottom of the conduction bands at Γ in the other. The least direct gap within one spin lies at Γ. Here k is in the reciprocal axes of the conventional cell."]}, "run_times": {"relaxation_and_ground_state": ["The learned potential PET-OMat, first guess at the structure, which DFT may not use (26 atoms): 11 s on 4 vCPUs (AMD EPYC).", "r²SCAN+U single point, 15 runs (26 atoms): from 8 s (25 k-points, light settings) to 40 s (24 k-points, spin-polarised, light settings) on 4 vCPUs (AMD EPYC), summing to 5.4 min.", "r²SCAN+U single point, 45 runs (spin-polarised): from 11 s (26 atoms, 36 k-points, light settings) to 5.5 min (104 atoms, 72 k-points) on 16 vCPUs (AMD EPYC), summing to 28 min.", "r²SCAN+U search for the lowest filling of the orbitals, 4 runs (spin-polarised, light settings): from 88 s (52 atoms, 4 k-points) to 4.0 min (26 atoms, 9 k-points) on 4 vCPUs (AMD EPYC), summing to 9.2 min.", "r²SCAN+U relaxation, 9 runs (spin-polarised): from 15 s (26 atoms, 25 k-points, 6 steps) to 2.4 min (52 atoms, 24 k-points, 17 steps) on 16 vCPUs (AMD EPYC), summing to 11 min.", "r²SCAN+U single point with band energies, 3 runs (26 atoms, 120 k-points, spin-polarised): from 41 s (bands at 15 k-points) to 78 s (bands at 58 k-points) on 16 vCPUs (AMD EPYC), summing to 2.7 min.", "Together these used 12 vCPU-hours."]}}